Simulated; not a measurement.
{"formula": "C7H7ClCoN2O4", "space_group": "C2/c", "property": "phonon spectrum", "method": {"name": "harmonic phonons by finite displacements in r²SCAN+rVV10", "program": "The DFT code for the forces and phonopy 4.13 for the interpolation, with our own scripts for the force constants and sums", "known_error": "In our tests of r²SCAN on magnetic insulators, mostly with a U, the highest optical frequency at Γ, without any longitudinal shift, was typically 1% from the measured one and at worst 35% (17 crystals), and the entropy, which lacks the spins' part, up to 22% too low (4)."}, "notes": ["The force constants are from frozen waves at 6 distinct wavevectors, on a superlattice that is at least 15 Å across.", "The LO–TO splitting is from Born charges and ε∞ found by perturbation theory with PBEsol+U, on the crystal as relaxed in PBEsol+U, with a U of 3.32 eV on Co, so the longitudinal modes and the highest frequency are less sure than the rest.", "The optical frequencies at Γ are without the shift of the longitudinal modes.", "The sums over the modes are given whether or not the crystal survives to each temperature, and leave out anharmonicity, thermal expansion and the spins' part.", "An instability between the calculated wavevectors could be missed, as could a weak one to a uniform strain.", "The Debye temperature is that of a Debye spectrum with the same mean frequency, and can lie far from the usual one, which rests on the sound waves.", "A negative frequency is an imaginary one.", "Wavevectors q are in the reciprocal axes of the conventional cell. After ≡ comes the shortest equivalent one.", "The remaining notes are on the crystal's structure and ground state.", "Without a U, the gap in r²SCAN+rVV10 of a compound with moments on an open d shell can be several times too narrow.", "r²SCAN+rVV10 can choose the wrong magnetic order, or give one to a crystal that really has none."], "caution": "Some of these results are doubtful; see the notes after them.", "values": {"has_imaginary_modes": null, "highest_frequency_cm-1": 3274, "optical_frequencies_at_gamma_cm-1": [56, 69, 82, 88, 89, 98, 98, 108, 115, 124, 125, 134, 135, 138, 138, 141, 151, 156, 159, 164, 167, 173, 177, 188, 198, 199, 202, 206, 210, 226, 245, 282, 290, 319, 320, 331, 345, 386, 400, 428, 433, 447, 478, 513, 514, 580, 583, 588, 593, 635, 636, 641, 641, 677, 680, 685, 690, 765, 768, 789, 792, 811, 812, 839, 839, 875, 876, 930, 934, 934, 937, 989, 990, 997, 998, 1064, 1064, 1065, 1067, 1130, 1133, 1199, 1201, 1230, 1231, 1233, 1236, 1305, 1309, 1322, 1325, 1334, 1335, 1388, 1389, 1389, 1395, 1402, 1406, 1409, 1414, 1448, 1450, 1469, 1470, 1493, 1495, 1587, 1587, 1599, 1600, 1611, 1629, 1648, 1675, 3027, 3028, 3028, 3028, 3101, 3101, 3107, 3107, 3235, 3236, 3252, 3253, 3272, 3273], "highest_longitudinal_frequency_at_gamma_cm-1": 3274, "frequencies_at_zone_boundary_cm-1": {"q = (1, 0, 0) ≡ (0, 1, 0)": [1, 15, 42, 67, 73, 83, 94, 95, 95, 100, 112, 112, 116, 121, 132, 132, 132, 133, 141, 145, 161, 162, 166, 171, 175, 177, 187, 198, 200, 204, 211, 213, 226, 241, 280, 297, 319, 319, 330, 346, 386, 404, 430, 432, 446, 480, 513, 514, 580, 584, 589, 595, 636, 636, 641, 641, 677, 683, 683, 692, 762, 766, 789, 792, 813, 815, 838, 840, 875, 876, 930, 934, 935, 936, 988, 990, 997, 999, 1063, 1065, 1065, 1067, 1130, 1133, 1200, 1200, 1230, 1231, 1232, 1237, 1306, 1308, 1323, 1324, 1334, 1335, 1388, 1389, 1389, 1396, 1409, 1409, 1410, 1413, 1448, 1450, 1469, 1470, 1492, 1496, 1588, 1589, 1600, 1600, 1609, 1628, 1649, 1675, 3027, 3028, 3028, 3028, 3101, 3101, 3107, 3108, 3235, 3236, 3253, 3254, 3272, 3274], "q = (1/2, 1/2, 0)": [31, 58, 60, 63, 73, 78, 85, 88, 97, 98, 106, 109, 111, 122, 124, 127, 133, 136, 145, 154, 155, 155, 170, 171, 179, 181, 190, 200, 204, 205, 210, 217, 227, 228, 278, 291, 317, 321, 334, 351, 382, 398, 432, 436, 475, 477, 491, 514, 585, 586, 588, 589, 636, 639, 640, 641, 671, 675, 693, 699, 767, 769, 790, 791, 813, 815, 838, 840, 875, 875, 930, 935, 935, 937, 989, 991, 996, 998, 1063, 1064, 1066, 1067, 1130, 1131, 1200, 1200, 1230, 1231, 1232, 1237, 1307, 1309, 1322, 1324, 1335, 1336, 1388, 1388, 1396, 1398, 1402, 1411, 1412, 1414, 1448, 1448, 1470, 1471, 1494, 1494, 1587, 1588, 1600, 1600, 1607, 1635, 1639, 1686, 3028, 3028, 3028, 3030, 3102, 3102, 3107, 3107, 3235, 3235, 3252, 3253, 3272, 3273], "q = (1/2, 1/2, 1/2)": [50, 62, 65, 67, 68, 72, 93, 98, 104, 108, 112, 114, 117, 119, 121, 123, 136, 142, 143, 144, 148, 150, 171, 172, 187, 188, 196, 199, 202, 204, 206, 212, 259, 260, 261, 263, 312, 312, 342, 343, 392, 395, 436, 437, 464, 466, 515, 515, 582, 583, 589, 589, 635, 636, 641, 642, 675, 676, 689, 690, 765, 768, 778, 780, 814, 818, 844, 846, 875, 876, 933, 934, 934, 934, 984, 984, 1002, 1003, 1061, 1061, 1068, 1069, 1128, 1131, 1202, 1204, 1231, 1231, 1235, 1235, 1307, 1307, 1328, 1329, 1330, 1330, 1388, 1389, 1394, 1395, 1400, 1403, 1408, 1410, 1451, 1453, 1475, 1477, 1487, 1487, 1585, 1586, 1602, 1604, 1623, 1626, 1677, 1678, 3028, 3028, 3028, 3029, 3102, 3102, 3107, 3108, 3236, 3236, 3252, 3252, 3272, 3273], "q = (0, 0, 1/2)": [52, 52, 65, 65, 86, 86, 89, 89, 100, 100, 114, 114, 117, 117, 127, 127, 134, 134, 145, 145, 158, 158, 170, 170, 178, 178, 190, 190, 207, 207, 215, 215, 253, 253, 270, 270, 311, 311, 349, 349, 388, 388, 439, 439, 476, 476, 504, 504, 579, 579, 592, 592, 635, 635, 641, 641, 671, 671, 693, 693, 767, 767, 780, 780, 814, 814, 844, 844, 875, 875, 931, 931, 936, 936, 984, 984, 1002, 1002, 1061, 1061, 1069, 1069, 1131, 1131, 1204, 1204, 1232, 1232, 1235, 1235, 1306, 1306, 1328, 1328, 1331, 1331, 1388, 1388, 1395, 1395, 1399, 1399, 1409, 1409, 1452, 1452, 1477, 1477, 1487, 1487, 1585, 1585, 1602, 1602, 1631, 1631, 1674, 1674, 3028, 3028, 3028, 3028, 3102, 3102, 3107, 3107, 3236, 3236, 3252, 3252, 3272, 3272], "q = (1, 0, 1/2) ≡ (0, 1, 1/2)": [61, 61, 65, 65, 71, 71, 94, 94, 97, 97, 114, 114, 117, 117, 121, 121, 132, 132, 145, 145, 160, 160, 173, 173, 180, 180, 194, 194, 205, 205, 215, 215, 251, 251, 268, 268, 311, 311, 348, 348, 390, 390, 439, 439, 476, 476, 503, 503, 579, 579, 592, 592, 635, 635, 641, 641, 670, 670, 695, 695, 765, 765, 778, 778, 817, 817, 845, 845, 875, 875, 931, 931, 936, 936, 984, 984, 1003, 1003, 1062, 1062, 1069, 1069, 1130, 1130, 1204, 1204, 1231, 1231, 1235, 1235, 1306, 1306, 1329, 1329, 1329, 1329, 1388, 1388, 1395, 1395, 1400, 1400, 1410, 1410, 1452, 1452, 1476, 1476, 1487, 1487, 1586, 1586, 1603, 1603, 1632, 1632, 1668, 1668, 3028, 3028, 3028, 3028, 3102, 3102, 3107, 3107, 3236, 3236, 3252, 3252, 3273, 3273]}, "dispersion_cm-1": {"(ζ, 0, 0)": {"ζ = 0": [0, 0, 0, 56, 70, 82, 89, 89, 98, 99, 110, 115, 124, 125, 135, 135, 138, "…", 3236, 3252, 3253, 3272, 3273], "ζ = 1/2*": [34, 56, 60, 62, 70, 79, 86, 90, 97, 98, 106, 108, 117, 121, 123, "…", 3235, 3252, 3253, 3272, 3273], "ζ = 1": [1, 15, 42, 67, 73, 83, 94, 95, 95, 100, 112, 112, 116, 121, 132, "…", 3236, 3253, 3254, 3272, 3274]}, "(0, ζ, 0)": {"ζ = 0": [0, 0, 0, 56, 69, 82, 88, 89, 98, 98, 108, 118, 124, 125, 134, 138, 138, "…", 3236, 3253, 3255, 3272, 3274], "ζ = 1/2*": [-1, 10, 41, 49, 72, 82, 92, 95, 97, 99, 109, 112, 122, 128, 132, "…", 3236, 3253, 3255, 3272, 3274], "ζ = 1": [1, 15, 42, 67, 73, 83, 94, 95, 95, 100, 112, 112, 116, 121, 132, "…", 3236, 3253, 3254, 3272, 3274]}, "(0, 0, ζ)": {"ζ = 0": [0, 0, 0, 56, 73, 82, 88, 89, 98, 108, 115, 116, 124, 125, 135, 137, 138, "…", 3236, 3252, 3253, 3272, 3273], "ζ = 1/4*": [22, 35, 60, 66, 80, 86, 91, 93, 94, 106, 106, 116, 120, 123, 129, "…", 3236, 3252, 3253, 3272, 3273], "ζ = 1/2": [52, 52, 65, 65, 86, 86, 89, 89, 100, 100, 114, 114, 117, 117, 127, 127, 134, 134, 145, 145, 158, 158, 170, 170, 178, 178, 190, 190, 207, 207, "…", 3102, 3102, 3107, 3107, 3236, 3236, 3252, 3252, 3272, 3272]}}, "density_of_states": {"bin_width_cm-1": 200, "percent_of_modes": [21, 10, 8, 9, 10, 6, 12, 9, 4, 0, 0, 0, 0, 0, 0, 6, 5]}, "mean_frequency_cm-1": 1004, "mean_frequency_by_element_cm-1": {"Co": 182, "C": 896, "O": 507, "N": 866, "H": 1679, "Cl": 124}, "debye_temperature_of_the_mean_frequency_K": 1926, "widest_gap_cm-1": 1340, "branch_groups": [{"branches": 36, "range_cm-1": [0, 297], "kinetic_energy_percent": {"O": 32, "C": 24, "Cl": 17, "Co": 15}}, {"branches": 2, "range_cm-1": [310, 321], "kinetic_energy_percent": {"C": 45, "H": 33, "N": 17}}, {"branches": 2, "range_cm-1": [330, 356], "kinetic_energy_percent": {"C": 36, "O": 35, "H": 12, "N": 10}}, {"branches": 2, "range_cm-1": [382, 404], "kinetic_energy_percent": {"O": 37, "C": 30, "N": 21}}, {"branches": 2, "range_cm-1": [428, 439], "kinetic_energy_percent": {"C": 38, "H": 30, "N": 18, "O": 13}}, {"branches": 2, "range_cm-1": [446, 480], "kinetic_energy_percent": {"O": 65, "C": 26}}, {"branches": 2, "range_cm-1": [491, 519], "kinetic_energy_percent": {"O": 66, "C": 24}}, {"branches": 4, "range_cm-1": [579, 595], "kinetic_energy_percent": {"C": 52, "H": 31, "O": 17}}, {"branches": 4, "range_cm-1": [634, 642], "kinetic_energy_percent": {"C": 39, "N": 33, "H": 20}}, {"branches": 4, "range_cm-1": [669, 699], "kinetic_energy_percent": {"O": 45, "C": 37, "H": 12}}, {"branches": 2, "range_cm-1": [762, 769], "kinetic_energy_percent": {"H": 75, "C": 24}}, {"branches": 2, "range_cm-1": [778, 792], "kinetic_energy_percent": {"C": 57, "N": 18, "O": 15, "H": 11}}, {"branches": 2, "range_cm-1": [811, 819], "kinetic_energy_percent": {"H": 62, "C": 33}}, {"branches": 2, "range_cm-1": [838, 846], "kinetic_energy_percent": {"C": 56, "H": 22, "N": 16}}, {"branches": 2, "range_cm-1": [874, 876], "kinetic_energy_percent": {"H": 77, "C": 23}}, {"branches": 4, "range_cm-1": [929, 938], "kinetic_energy_percent": {"C": 47, "O": 43}}, {"branches": 4, "range_cm-1": [984, 1003], "kinetic_energy_percent": {"C": 56, "H": 39}}, {"branches": 4, "range_cm-1": [1061, 1069], "kinetic_energy_percent": {"C": 69, "H": 26}}, {"branches": 2, "range_cm-1": [1128, 1134], "kinetic_energy_percent": {"H": 76, "C": 23}}, {"branches": 2, "range_cm-1": [1199, 1204], "kinetic_energy_percent": {"H": 48, "N": 35, "C": 17}}, {"branches": 4, "range_cm-1": [1230, 1237], "kinetic_energy_percent": {"H": 77, "C": 12, "N": 11}}, {"branches": 2, "range_cm-1": [1305, 1309], "kinetic_energy_percent": {"H": 77, "C": 17}}, {"branches": 4, "range_cm-1": [1322, 1337], "kinetic_energy_percent": {"H": 67, "C": 26}}, {"branches": 8, "range_cm-1": [1387, 1416], "kinetic_energy_percent": {"C": 40, "N": 26, "O": 19, "H": 15}}, {"branches": 2, "range_cm-1": [1448, 1453], "kinetic_energy_percent": {"H": 36, "C": 35, "N": 28}}, {"branches": 2, "range_cm-1": [1469, 1477], "kinetic_energy_percent": {"H": 68, "C": 23}}, {"branches": 2, "range_cm-1": [1487, 1496], "kinetic_energy_percent": {"H": 75, "C": 20}}, {"branches": 2, "range_cm-1": [1585, 1589], "kinetic_energy_percent": {"C": 53, "N": 26, "H": 20}}, {"branches": 6, "range_cm-1": [1599, 1687], "kinetic_energy_percent": {"C": 62, "O": 18, "N": 12}}, {"branches": 4, "range_cm-1": [3027, 3032], "kinetic_energy_percent": {"H": 94}}, {"branches": 4, "range_cm-1": [3101, 3108], "kinetic_energy_percent": {"H": 91}}, {"branches": 2, "range_cm-1": [3235, 3236], "kinetic_energy_percent": {"H": 91}}, {"branches": 2, "range_cm-1": [3252, 3255], "kinetic_energy_percent": {"H": 90}}, {"branches": 2, "range_cm-1": [3272, 3274], "kinetic_energy_percent": {"H": 90}}], "zero_point_energy_meV_per_atom": 186.8, "vibrational_free_energy_meV_per_atom": {"50 K": 187, "100 K": 185, "200 K": 179, "298 K": 169, "600 K": 116, "1000 K": 7}, "vibrational_entropy_J_per_K_mol_atoms": {"50 K": 1.2, "100 K": 3.8, "200 K": 8.2, "298 K": 12.0, "600 K": 21.4, "1000 K": 30.8}, "isochoric_heat_capacity_J_per_K_mol_atoms": {"50 K": 2.3, "100 K": 5.0, "200 K": 8.1, "298 K": 10.7, "600 K": 16.5, "1000 K": 20.2}, "isochoric_specific_heat_at_298_K_J_per_g_K": 0.845, "mean_on_site_force_constant_N_per_m": {"Co": 154, "C": 852, "O": 432, "N": 856, "H": 230, "Cl": 37}, "rms_displacement_along_one_axis_at_298_K_Å": null, "rms_displacement_along_one_axis_at_0_K_Å": null, "rms_displacement_by_axis_at_298_K_Å": null}, "structure": {"cell": {"a": 7.548, "b": 16.246, "c": 7.995, "beta": 115.07}, "sites": [["Co", "4a", 0, 0, 0], ["C", "4e", 0, 0.3761, 0.25], ["C", "8f", 0.0098, 0.2468, 0.3387], ["C", "8f", 0.0475, 0.3576, 0.5707], ["C", "8f", 0.2256, 0.4146, 0.6538], ["O", "8f", 0.1779, 0.0741, 0.4377], ["O", "8f", 0.2444, 0.057, 0.1901], ["N", "8f", 0.0156, 0.328, 0.39], ["H", "4e", 0, 0.4424, 0.25], ["H", "8f", 0.0212, 0.1972, 0.4324], ["H", "8f", 0.0827, 0.3897, 0.9353], ["H", "8f", 0.073, 0.304, 0.6599], ["Cl", "4e", 0, 0.8983, 0.25]], "relaxed_in": "r²SCAN+rVV10", "starting_structure": "a measured one from the Crystallography Open Database"}, "ground_state": {"method": "r²SCAN+rVV10", "program": "dft", "energy_above_hull_meV_per_atom": 206, "magnetic_order": "ferromagnetic", "kind_of_order_is_decided_in_this_method": false}, "notes_on_the_results": {"notes": ["No mode is imaginary at the wavevectors that were calculated. Between them the interpolation dips to 5i cm⁻¹ in a few modes, which is probably its own error.", "The mode of 1 cm⁻¹ at the zone-boundary point q = (1, 0, 0) ≡ (0, 1, 0) is within the calculation's noise of zero, and so might be imaginary.", "The zone's boundary is listed only where a wave doubles the cell. The softest mode there has 29% of its kinetic energy on C, 23% on O, 22% on Co and 13% on Cl, and moves the atoms mostly along c.", "The displacements are unsettled and may be far off, and the sums at 50 to 200 K are less sure than the rest, since they rest on the longest waves, which the interpolation makes too soft.", "The forces are those of its calculated ferromagnetic order at 0 K.", "The dispersion's lines are in the reciprocal axes of the conventional cell, and run from Γ up to the wave that doubles the primitive cell. A point with * is interpolated, which is least sure for the lowest branches, and can make a real mode imaginary. At ζ = 0 the longitudinal modes have their shift for that direction. Here the interpolation may well make the lowest modes too soft. Only the lowest and the highest modes are listed, and … stands for the rest.", "The remaining notes are on the crystal's structure and ground state.", "The magnetic order is undecided, since the lowest states are too close to rank with confidence."]}, "run_times": {"this_property": ["r²SCAN+rVV10 single point, 312 runs (spin-polarised): from 26 s (44 atoms, 4×4×4 k-mesh) to 5.5 min (88 atoms, 32 k-points) on 16 vCPUs, summing to 15 h.", "PBEsol+U single point, 2 runs (44 atoms, 3×3×3 k-mesh, spin-polarised): 10 to 14 s each on 16 vCPUs (Intel Xeon).", "PBEsol+U search for the lowest filling of the orbitals (44 atoms, 8 k-points, spin-polarised, light settings): 4.5 min on 4 vCPUs (Intel Xeon).", "PBEsol+U relaxation, 2 runs (44 atoms, spin-polarised): 50 s (3×3×3 k-mesh, 12 steps) and 58 s (108 k-points, 2 steps) on 16 vCPUs (Intel Xeon).", "PBEsol+U single point with band energies, 2 runs (44 atoms, 108 k-points, spin-polarised): 34 s (bands at 6 k-points) and 63 s (bands at 69 k-points) on 16 vCPUs.", "PBEsol+U DFPT permittivity and Born charges with their ground state (44 atoms, 40 k-points, further k-points of its own for the field's response, spin-polarised): 11 min on 16 vCPUs (Intel Xeon).", "phonopy, phonon spectrum and thermal properties from given force constants (44 atoms): 39 s on 4 vCPUs (Intel Xeon).", "phonopy, phonon density of states from given force constants (44 atoms): 14 s on 4 vCPUs (Intel Xeon).", "phonopy, phonon dispersion from given force constants (44 atoms): 2 s on 4 vCPUs (Intel Xeon).", "Together these used 244 vCPU-hours."]}}